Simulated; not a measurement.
{"formula": "LaOF", "space_group": "Pnma", "property": "elastic stiffness", "method": {"name": "r²SCAN, from the stresses under strains of about 1% with the atoms relaxed, at 0 K", "program": "dft", "known_error": "In our tests of r²SCAN on semiconductors and insulators without moments, the bulk modulus was typically 6% from the measured one (167 crystals), and the shear modulus 4%, mostly too high (57)."}, "notes": ["The constants are the independent ones, in Voigt's notation, with x along a and y in the plane of a and b.", "The first three moduli are a polycrystal's, as Hill's means of Reuss's and Voigt's bounds, and they give the sound speeds and the Debye temperature. The hydrostatic bulk modulus is a single crystal's, in the limit of zero pressure. The minimum conductivity is Cahill's estimate of what vibrations alone would carry in the same solid fully disordered, at high temperature, and isn't the crystal's.", "An elastically stable crystal can still have unstable vibrations.", "The remaining notes are on the crystal's structure and ground state.", "The gap in r²SCAN is typically 20 to 30% too narrow, by our tests."], "caution": "The crystal's structure or ground state is in some doubt; see the notes after the results.", "structure": {"cell": {"a": 8.123, "b": 4.049, "c": 5.787}, "sites": [["La", "4c", 0.1276, 0.25, 0.2152], ["O", "4c", 0.3633, 0.25, 0.4867], ["F", "4c", 0.3922, 0.25, 0.987]], "relaxed_in": "r²SCAN", "starting_structure": "a calculated one from the Open Quantum Materials Database"}, "values": {"bulk_modulus_GPa": 124, "shear_modulus_GPa": 57.7, "young_modulus_GPa": 150, "poisson_ratio": 0.3, "elastically_stable": true, "elastic_constants_GPa": {"C11": 192, "C12": 98.7, "C13": 76.1, "C22": 203, "C23": 82.3, "C33": 207, "C44": 51.7, "C55": 53.9, "C66": 70.9}, "density_g_per_cm3": 6.07, "hydrostatic_bulk_modulus_GPa": 124, "bulk_modulus_bounds_GPa": [124, 124], "shear_modulus_bounds_GPa": [57.2, 58.3], "universal_anisotropy_index": 0.1, "bulk_over_shear_modulus": 2.15, "young_moduli_along_x_y_z_GPa": [137, 142, 165], "linear_compressibilities_along_x_y_z_per_TPa": [2.85, 2.39, 2.82], "longitudinal_sound_speed_km_per_s": 5.75, "transverse_sound_speed_km_per_s": 3.08, "mean_sound_speed_km_per_s": 3.44, "debye_temperature_K": 408, "minimum_lattice_thermal_conductivity_W_per_m_K": 1.1}, "measured": ["Measured on LaOF (CaF2 type, Fm-3m): density 6 g/cm³ (X-ray density from lattice constants, X-ray diffraction).", "Measured on LaOF (phase not stated): density 6.02 g/cm³."], "ground_state": {"method": "r²SCAN", "program": "dft", "energy_above_hull_meV_per_atom": 16, "magnetic_order": "none"}, "notes_on_the_results": {"notes": ["The remaining notes are on the crystal's structure and ground state.", "The crystal lies 16 meV per atom above another structure of this formula, one from the Materials Project in space group P4/nmm."]}, "run_times": {"this_property": ["r²SCAN relaxation in a fixed cell for the elastic constants, 6 runs (12 atoms, 96 k-points): from 5 s (4 steps) to 10 s (5 steps) on 16 vCPUs, summing to 49 s."]}}